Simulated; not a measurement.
{"formula": "Ba2RhPdIn6", "space_group": "Immm", "property": "plasma frequency and Fermi velocity", "method": {"name": "r²SCAN", "program": "The DFT code and BoltzTraP2 26.3.1", "known_error": "In our tests on 28 metals, its plasma frequencies missed the measured ones by 13% in the median and were mostly too high, most of all in the magnets Fe and FeSn, at 1.7 and 2.6 times the measured."}, "notes": ["BoltzTraP2 interpolated the bands from 298 irreducible k-points. The sums over the Fermi surface are at 300 K, without spin–orbit coupling. The plasma frequency is Drude's, unscreened. All electrons are taken to have one mean free path λ, which isn't calculated. Correlations that make electrons heavier are left out."], "values": {"plasma_frequency_eV": 2.63, "rms_fermi_velocity_1e5_m_per_s": 4.69, "resistivity_times_mean_free_path_1e-16_ohm_m2": 34.8, "lowest_plasma_frequency_eV": 2.57, "highest_plasma_frequency_eV": 2.68, "resistivity_times_mean_free_path_along_best_axis_1e-16_ohm_m2": 33.1, "resistivity_times_mean_free_path_along_worst_axis_1e-16_ohm_m2": 36.2}, "structure": {"cell": {"a": 7.368, "b": 7.393, "c": 10.329}, "sites": [["Ba", "4i", 0, 0, 0.2915], ["Rh", "2b", 0, 0.5, 0.5], ["Pd", "2d", 0.5, 0, 0.5], ["In", "4j", 0.5, 0, 0.249], ["In", "8n", 0.2157, 0.2133, 0]], "relaxed_in": "r²SCAN", "starting_structure": "a calculated one from the Alexandria database"}, "ground_state": {"method": "r²SCAN", "program": "dft", "energy_above_hull_meV_per_atom": 111, "magnetic_order": "none"}, "notes_on_the_results": {"notes": ["The plasma frequency is 2.68 eV along a, 2.63 along c and 2.57 along b, with a root mean square of 2.63. On their own k-mesh, these sums have 0.34 states per eV and atom at the Fermi level.", "The resistivity times λ is 33.1 × 10⁻¹⁶ Ω m² along c, 35.1 along a and 36.2 along b, with a harmonic mean of 34.8."]}, "run_times": {"this_property": ["r²SCAN single point with band energies, 5 runs (10 atoms, 180 k-points): from 8 s (bands at 58 k-points) to 69 s (bands at 320 k-points) on 16 vCPUs, summing to 2.3 min.", "BoltzTraP2, band interpolation and Boltzmann transport, 3 runs (10 atoms): from 4 s (5 bands, 58 irreducible k-points) to 6 s (6 bands, 298 irreducible k-points) on 4 vCPUs (AMD EPYC), summing to 14 s.", "Together these used 38 vCPU-minutes."]}}